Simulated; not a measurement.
{"formula": "Au3Sb2Te2", "space_group": "P-1", "property": "plasma frequency and Fermi velocity", "method": {"name": "r²SCAN+rVV10", "program": "The DFT code and BoltzTraP2 26.3.1", "known_error": "In our tests on 28 metals, its plasma frequencies missed the measured ones by 13% in the median and were mostly too high, most of all in the magnets Fe and FeSn, at 1.7 and 2.6 times the measured."}, "notes": ["BoltzTraP2 interpolated the bands from 1542 irreducible k-points. The sums over the Fermi surface are at 300 K, without spin–orbit coupling. The plasma frequency is Drude's, unscreened. All electrons are taken to have one mean free path λ, which isn't calculated. Correlations that make electrons heavier are left out."], "structure": {"cell": {"a": 4.729, "b": 6.024, "c": 7.025, "alpha": 79.54, "beta": 73.45, "gamma": 79.79}, "sites": [["Au", "1a", 0, 0, 0], ["Au", "2i", 0.2769, 0.7213, 0.4969], ["Sb", "2i", 0.5167, 0.8977, 0.7283], ["Te", "2i", 0.0752, 0.5776, 0.2188]], "relaxed_in": "r²SCAN+rVV10", "starting_structure": "a calculated one from the Alexandria database"}, "values": {"plasma_frequency_eV": 4.03, "rms_fermi_velocity_1e5_m_per_s": 7.55, "resistivity_times_mean_free_path_1e-16_ohm_m2": 24.5, "lowest_plasma_frequency_eV": 2.41, "highest_plasma_frequency_eV": 5.79, "resistivity_times_mean_free_path_along_best_axis_1e-16_ohm_m2": 12.9, "resistivity_times_mean_free_path_along_worst_axis_1e-16_ohm_m2": 56.1}, "ground_state": {"method": "r²SCAN+rVV10", "program": "dft", "energy_above_hull_meV_per_atom": 102, "magnetic_order": "none"}, "notes_on_the_results": {"notes": ["The plasma frequency is 5.79 eV at 9° from [1−10], 3.06 at 20° from [10−1] and 2.41 at 9° from [111], with a root mean square of 4.03. On their own k-mesh, these sums have 0.29 states per eV and atom at the Fermi level.", "The resistivity times λ is 12.9 × 10⁻¹⁶ Ω m² at 7° from [1−10], 36.7 at 22° from [11−1] and 56.1 at 9° from [111], with a harmonic mean of 24.5."]}, "run_times": {"this_property": ["r²SCAN+rVV10 single point with band energies, 5 runs (7 atoms, 270 k-points): from 15 s (bands at 218 k-points) to 21 s (bands at 1,542 k-points) on 16 vCPUs, summing to 87 s.", "BoltzTraP2, band interpolation and Boltzmann transport, 3 runs (7 atoms, 4 bands): from 6 s (218 irreducible k-points) to 12 s (1,542 irreducible k-points) on 4 vCPUs (AMD EPYC), summing to 24 s.", "Together these used 25 vCPU-minutes."]}}